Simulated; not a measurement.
{"formula": "Ti5Ga2Si2", "space_group": "Cmce", "property": "orbital make-up of the electronic states", "method": {"name": "r²SCAN, with Löwdin's projections of the states", "program": "our DFT code", "known_error": "In our tests on 61 crystals, our DFT code and VASP agreed within 0.05 eV on a centre and 1 point on a share nine times in ten, but another choice of orbitals often changes a share by 10 to 60% of itself, and typically moves a centre by 0.1 eV, or by 0.3 for an early metal's d and 0.7 for a metal's p."}, "notes": ["Our DFT code projects the states on free atoms' orbitals, made orthogonal by Löwdin's method, and our own script averages over energy, so counts and shares are approximate.", "A shell's centre is the mean energy of the middle 80% of its filled states, over all its element's atoms, and its marks are the means around their 10% and 90% points. Its count includes its share of the bonds, so a formally empty shell has one too.", "Energies are from the Fermi level, and states are counted down to −17 eV. A shell may have gaps between its marks, so its centre is a mean and needn't be a level. Weight in a distant band can pull a mark far out, and the centre too.", "Densities of states are of both spins, and are converged to about 5%, except beside narrow peaks and in dips. Those at the Fermi level are averaged over about 0.1 eV, so beside a steep edge they take in its tail.", "The rest of the states lies in shells that aren't named, such as most elements' outer s, or in no orbital, as between the atoms. Most metals' empty p shells aren't projected on, so their neighbours' counts and shares take in part of that weight."], "values": {"filled_shells": {"Ti 3d": {"electrons_per_atom": 3.0, "centre_eV": -1.57, "lower_mark_eV": -4.8, "upper_mark_eV": -0.3}, "Ga 4s": {"electrons_per_atom": 1.3, "centre_eV": -6.46, "lower_mark_eV": -7.9, "upper_mark_eV": -3.7}, "Ga 4p": {"electrons_per_atom": 2.5, "centre_eV": -2.18, "lower_mark_eV": -5.5, "upper_mark_eV": -0.7}, "Si 3p": {"electrons_per_atom": 3.1, "centre_eV": -3.3, "lower_mark_eV": -6.3, "upper_mark_eV": -1.6}}, "states_at_the_fermi_level_per_eV_per_atom": 0.71, "mean_states_per_eV_per_atom_in_ranges_from_the_fermi_level": {"−1.5 to 0 eV": 0.79, "−0.3 to 0 eV": 0.76, "0 to 0.3 eV": 0.78, "0 to 1.5 eV": 0.76}, "shares_at_the_fermi_level_percent": {"Ti 3d": 85, "Ga 4p": 7, "Si 3p": 2, "Ga 4s": 1, "the rest": 6}, "states_at_the_fermi_level_per_eV_per_atom_of_its_element": {"Ti 3d": 1.08, "Ga 4s": 0.024, "Ga 4p": 0.21, "Si 3p": 0.061}}, "structure": {"cell": {"a": 12.877, "b": 6.701, "c": 6.64}, "sites": [["Ti", "4a", 0, 0, 0], ["Ti", "16g", 0.1298, 0.177, 0.3241], ["Ga", "8d", 0.213, 0, 0], ["Si", "8f", 0, 0.126, 0.6262]], "relaxed_in": "r²SCAN", "starting_structure": "a calculated one from the Alexandria database"}, "ground_state": {"method": "r²SCAN", "program": "our DFT code", "energy_above_hull_meV_per_atom": 68, "magnetic_order": "none"}, "notes_on_the_results": {"notes": ["Within 1.5 eV of the Fermi level the density of states, per eV and atom and averaged over about 0.1 eV, is highest (1.02) at +1.40 eV. Within 1.5 eV of the Fermi level it is lowest (0.28) at +0.65 eV."]}, "run_times": {"this_property": ["Our DFT code, r²SCAN single point with density of states (18 atoms, 6×6×6 k-mesh, 1,210-point k-mesh for the density of states): 47 s on 16 vCPUs (Intel Xeon)."]}}